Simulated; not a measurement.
{"formula": "Ra3Sc2UO9", "space_group": "P-3m1", "property": "band gap", "method": {"name": "HSE06, without phonons or spin–orbit coupling, but for the values that name the coupling", "program": "dft", "known_error": "In our three tests on gaps that end in an empty f level, HSE06 without spin–orbit coupling lay 0 to 1.1 eV above the measured optical gap."}, "notes": ["The change that spin–orbit coupling makes to the gap is from HSE06 made self-consistent with it.", "The remaining notes are on the crystal's structure and ground state.", "Nearly all the compounds of Ra from which the hull is built are copies of like elements' compounds, so a missing competing phase is likelier than usual."], "structure": {"cell": {"a": 6.012, "c": 7.411}, "sites": [["Ra", "1a", 0, 0, 0], ["Ra", "2d", "1/3", "2/3", 0.3207], ["Sc", "2d", "1/3", "2/3", 0.8511], ["U", "1b", 0, 0, 0.5], ["O", "3e", 0.5, 0, 0], ["O", "6i", 0.1639, 0.8361, 0.6629]], "relaxed_in": "r²SCAN", "starting_structure": "a guess, made by putting other elements into another crystal's structure, with its cell estimated from like compounds, by learned potentials and a fit to DFT's volumes"}, "values": {"band_gap_eV": 3.46, "gap_type": "indirect, but nearly direct", "valence_top_at": "L", "conduction_bottom_at": "A", "least_direct_gap_eV": 3.47, "least_direct_gap_at": "L", "band_gap_with_spin_orbit_eV": 3.32, "gap_type_with_spin_orbit": "direct, or nearly so", "least_direct_gap_with_spin_orbit_eV": 3.32}, "ground_state": {"method": "r²SCAN", "program": "dft", "energy_above_hull_meV_per_atom": 0, "band_gap_eV": 1.93, "band_gap_with_spin_orbit_eV": 1.8, "magnetic_order": "none"}, "run_times": {"this_property": ["HSE06 single point with band energies, 2 runs (15 atoms): 40 s (18 k-points, bands at 1 k-point) and 5.1 min (36 k-points, bands at 3 k-points) on 16 vCPUs.", "HSE06+SOC single point with band energies (15 atoms, 18 k-points, bands at 1 k-point): 5.5 min on 32 vCPUs (Intel Xeon).", "Together these used 4.5 vCPU-hours."]}}